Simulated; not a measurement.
{"material": "amorphous SiO₂/largely crystalline HfO₂ with an oxide layer of 50% Be and 50% Sn", "family": "dipole layers between amorphous silica and largely crystalline hafnia", "design": {"dopant": "Sn", "codopant": "Be", "share": 50}, "added_cations_1e14_per_cm2": {"Be": 3.63, "Sn": 3.63}, "method": "Learned potentials made this structure. NEP89 quenched the two films, and PET-MAD relaxed them, and then, with every mass set to 25 u, melted the middle of the stack at 5000 K, held it at 3200 K for 4.5 ps, cooled it to 1400 K in 9 ps and then to 100 K, and relaxed it. r²SCAN at 500 eV (PAW, Γ point, dipole correction) then relaxed it for up to 12 steps, towards 0.12 eV/Å. Atoms tagged 0 stayed where the potentials put them, and those tagged 2 moved as one body. The undoped stacks' and crystalline oxides' values were calculated beforehand in the DFT code, with the same PAW files. A threshold shift is the vacuum step of a blank, which is the same stack with a layer of HfO₂, less this stack's.", "check_against_measurements": "This method missed its check: for six elements, differences between mean shifts were 0.32 V off, where 0.25 was allowed and predicting no change gives 0.44. That supports a large change's direction, and not its size. The other quantities are unchecked. No measured shift was compared for Be. No measured shift was compared for Sn.", "limits": "There is no silicon channel, gate metal or fixed charge, and the layer was put at the interface by hand. The potentials have no explicit long-range electrostatics. PET-MAD's energies favour large dipoles more than r²SCAN's do, so it probably exaggerates differences between layers. The slab's free faces can set its gap. The melt's height is fixed by an assumed volume for each oxide, which the added thickness mostly repeats.", "note": "This is one small glass. Its step scatters from glass to glass by 0.6 to 1.2 V, depending on the layer, so only the mean of many is a prediction. A state's shares are as the DFT code divides it among the atoms, and another division would give other shares.", "zero_of_the_shifts": "The blank only adds HfO₂ to HfO₂, which should shift nothing, yet its vacuum step lies 0.26 ± 0.05 V from that of the stack with no layer, for an unknown cause. So the zero of these shifts is unsure by about that much, and those from the blank were mostly more negative than the measured ones.", "threshold_shift_of_all_cells_V": {"mean": -0.002, "standard_error": 0.074, "cells": 120, "mean_from_the_stack_with_no_layer": 0.257}, "r2SCAN": {"vacuum_step_hafnia_less_silica_eV": -1.067, "slab_gap_eV": 3.42, "highest_filled_state_shares": {"Si": 0.0, "O": 0.94, "Hf": 0.06, "Sn": 0.0, "Be": 0.0}, "lowest_empty_state_shares": {"Si": 0.04, "O": 0.59, "Hf": 0.06, "Sn": 0.29, "Be": 0.02}, "threshold_shift_V": -0.712, "largest_force_left_eV_per_angstrom": 0.086, "dopants": {"Be": {"effective_coordination_number": 3.16, "oxygen_bond_angstrom": 1.564, "share_of_its_oxygens_on_Si": 0.27, "share_of_its_oxygens_on_Hf": 0.73}, "Sn": {"effective_coordination_number": 5.06, "oxygen_bond_angstrom": 2.022, "share_of_its_oxygens_on_Si": 0.29, "share_of_its_oxygens_on_Hf": 0.76}}, "Si_O_Si_bridges": 42, "oxygens_on_one_Si": 12, "O_O_bonds": 0}, "structure_from_the_learned_potentials": {"cell_angstrom": [10.5, 10.5, 29.0], "elements": "Si O O Si O O O O O O O O O O Si O O O O Si O Si O Si O O O Si O O Si O Si Si O O O O O Si O O Si Si Si Si Si O O O O O O Si Si O O O Si Si Si Si O O O O O O Si Si O O O O O Hf O O Hf Hf O O O Hf Hf O Hf O Hf O O Hf O O O O O O O O O O Hf Hf O Hf O Hf Hf Hf O O Hf O O O O O O O O Hf O O O O O O Hf O O Hf O Hf Hf O Hf O Hf Hf Hf O O O O O Sn Sn O Be O O O O O Be O Sn O O Be O Sn Be", "tags": "01100000110010110111111101010010011001101110101111100110110000110000011012222112121222122211122222122121112111112111221112112121122211112221212211111111111111111111", "positions_angstrom": [[5.218, 5.362, 8.211], [10.432, 7.254, 12.533], [8.209, 1.365, 10.862], [4.324, 3.213, 6.322], [1.137, 1.319, 6.138], [6.629, 0.207, 6.34], [0.399, 10.289, 8.292], [4.559, 6.758, 7.652], [2.081, 6.166, 11.525], [3.861, 1.403, 12.468], [2.836, 3.386, 5.68], [2.194, 7.564, 6.868], [0.836, 8.181, 10.176], [7.838, 1.337, 8.458], [1.64, 2.035, 9.376], [7.753, 5.901, 10.119], [4.456, 1.588, 6.451], [7.258, 9.662, 11.884], [0.008, 7.223, 19.945], [8.596, 10.362, 11.309], [5.238, 5.386, 9.79], [3.964, 10.206, 9.462], [3.288, 3.936, 12.642], [4.804, 4.497, 13.257], [0.028, 6.51, 5.719], [5.379, 3.308, 14.195], [10.154, 7.907, 7.873], [0.686, 6.828, 11.103], [5.563, 3.87, 5.446], [4.366, 4.037, 7.744], [10.268, 1.645, 13.048], [4.326, 9.26, 6.499], [7.028, 4.199, 6.148], [9.052, 5.182, 9.368], [5.085, 8.985, 13.198], [3.38, 8.829, 8.864], [7.637, 2.713, 6.356], [5.985, 7.468, 11.221], [2.041, 9.938, 14.086], [1.472, 2.885, 6.416], [1.027, 5.188, 13.727], [4.718, 9.842, 10.847], [1.304, 9.223, 15.369], [0.607, 7.782, 6.55], [0.328, 6.659, 14.005], [0.201, 0.11, 6.671], [5.781, 8.974, 11.739], [8.651, 3.63, 9.558], [1.384, 1.854, 12.876], [4.166, 5.73, 14.071], [2.698, 0.751, 9.456], [1.792, 2.91, 8.008], [9.182, 0.542, 6.359], [6.301, 5.924, 10.877], [8.855, 2.051, 9.558], [9.522, 5.233, 7.769], [5.924, 4.966, 12.161], [2.23, 2.867, 10.641], [10.381, 8.952, 9.105], [7.81, 1.194, 6.856], [5.103, 0.162, 6.892], [3.623, 8.076, 7.438], [0.009, 1.851, 9.604], [9.141, 9.475, 10.044], [5.194, 0.178, 8.5], [0.514, 9.245, 5.835], [6.644, 5.122, 7.443], [0.252, 3.848, 5.943], [9.777, 5.136, 6.182], [2.679, 2.452, 12.135], [9.651, 3.102, 12.722], [8.309, 4.967, 5.46], [1.996, 2.157, 17.904], [5.442, 8.517, 21.729], [5.443, 5.798, 21.545], [1.945, 7.053, 23.127], [1.944, 5.799, 21.545], [7.204, 1.934, 19.463], [8.891, 6.079, 19.478], [5.44, 1.797, 23.118], [6.723, 6.331, 15.025], [3.69, 0.504, 23.483], [3.293, 9.913, 19.694], [7.191, 9.635, 22.015], [0.192, 4.39, 22.033], [1.939, 3.272, 21.736], [3.314, 8.715, 18.048], [7.189, 2.945, 23.553], [8.939, 1.798, 23.121], [8.942, 3.276, 21.74], [7.39, 1.211, 15.517], [9.824, 3.941, 14.595], [0.16, 2.05, 19.759], [7.191, 8.199, 23.549], [1.935, 0.549, 21.532], [8.946, 5.804, 21.551], [8.939, 0.55, 21.532], [1.944, 8.52, 21.729], [0.196, 4.725, 19.858], [0.19, 2.944, 23.554], [5.44, 0.547, 21.531], [3.792, 1.936, 19.708], [3.692, 4.387, 22.025], [0.261, 3.512, 18.07], [2.046, 4.753, 18.016], [5.646, 5.982, 19.471], [3.693, 8.201, 23.548], [3.651, 3.362, 18.211], [6.234, 2.928, 15.931], [4.988, 6.296, 15.835], [7.172, 9.934, 19.867], [3.957, 4.6, 19.81], [5.443, 7.051, 23.128], [6.256, 6.575, 17.568], [3.834, 7.06, 19.13], [4.86, 4.436, 16.755], [7.189, 0.503, 23.488], [3.695, 5.756, 23.5], [10.296, 5.763, 10.224], [1.549, 7.792, 18.304], [1.23, 7.623, 14.936], [3.693, 9.636, 22.011], [2.129, 9.673, 16.683], [5.272, 2.102, 17.571], [7.193, 5.756, 23.505], [5.285, 9.709, 18.003], [8.943, 8.522, 21.737], [0.306, 9.908, 19.73], [8.896, 0.949, 19.418], [5.442, 3.272, 21.734], [0.2, 5.757, 23.508], [1.939, 1.797, 23.12], [7.192, 4.754, 19.897], [5.547, 0.893, 19.335], [7.243, 8.686, 18.174], [4.992, 0.184, 15.362], [0.194, 9.638, 22.013], [0.187, 0.503, 23.488], [8.945, 7.054, 23.133], [1.852, 6.124, 19.45], [7.192, 4.39, 22.03], [9.149, 4.916, 17.815], [3.69, 2.945, 23.549], [0.197, 8.2, 23.547], [0.449, 3.726, 16.089], [8.78, 7.411, 17.688], [9.239, 0.636, 16.176], [1.871, 0.95, 19.546], [9.516, 6.069, 14.821], [5.249, 9.344, 16.369], [4.258, 8.106, 16.28], [10.238, 9.611, 15.482], [9.98, 1.727, 14.663], [9.426, 1.989, 17.595], [6.809, 9.142, 16.105], [0.44, 8.459, 19.166], [9.742, 0.218, 12.437], [8.135, 6.006, 16.379], [7.948, 3.972, 15.63], [8.648, 10.132, 17.844], [2.21, 5.223, 12.69], [7.178, 7.332, 19.777], [3.875, 10.415, 13.764], [6.552, 10.458, 15.395]]}, "structure_after_r2SCAN": {"cell_angstrom": [10.5, 10.5, 29.0], "elements": "Si O O Si O O O O O O O O O O Si O O O O Si O Si O Si O O O Si O O Si O Si Si O O O O O Si O O Si Si Si Si Si O O O O O O Si Si O O O Si Si Si Si O O O O O O Si Si O O O O O Hf O O Hf Hf O O O Hf Hf O Hf O Hf O O Hf O O O O O O O O O O Hf Hf O Hf O Hf Hf Hf O O Hf O O O O O O O O Hf O O O O O O Hf O O Hf O Hf Hf O Hf O Hf Hf Hf O O O O O Sn Sn O Be O O O O O Be O Sn O O Be O Sn Be", "tags": "01100000110010110111111101010010011001101110101111100110110000110000011012222112121222122211122222122121112111112111221112112121122211112221212211111111111111111111", "positions_angstrom": [[5.218, 5.362, 8.211], [10.547, 7.344, 12.465], [8.214, 1.378, 10.852], [4.324, 3.213, 6.322], [1.137, 1.319, 6.138], [6.629, 0.207, 6.34], [0.399, 10.289, 8.292], [4.559, 6.758, 7.652], [2.175, 6.216, 11.434], [3.959, 1.473, 12.389], [2.836, 3.386, 5.68], [2.194, 7.564, 6.868], [0.893, 8.215, 10.126], [7.838, 1.337, 8.458], [1.654, 2.037, 9.376], [7.808, 5.928, 10.088], [4.456, 1.588, 6.451], [7.295, 9.696, 11.908], [0.093, 7.46, 19.802], [8.631, 10.39, 11.314], [5.282, 5.405, 9.785], [3.972, 10.202, 9.468], [3.364, 4.001, 12.57], [4.869, 4.554, 13.195], [0.028, 6.51, 5.719], [5.434, 3.371, 14.133], [10.154, 7.907, 7.873], [0.769, 6.866, 11.046], [5.563, 3.87, 5.446], [4.366, 4.037, 7.744], [10.361, 1.732, 12.962], [4.326, 9.26, 6.499], [7.028, 4.199, 6.148], [9.102, 5.19, 9.369], [5.109, 8.975, 13.179], [3.38, 8.829, 8.864], [7.637, 2.713, 6.356], [6.057, 7.498, 11.182], [2.125, 9.955, 13.902], [1.472, 2.885, 6.416], [1.138, 5.295, 13.652], [4.752, 9.842, 10.842], [1.384, 9.345, 15.236], [0.607, 7.782, 6.55], [0.436, 6.762, 13.938], [0.201, 0.11, 6.671], [5.829, 8.986, 11.735], [8.692, 3.641, 9.556], [1.48, 1.908, 12.822], [4.25, 5.813, 13.98], [2.703, 0.746, 9.471], [1.792, 2.91, 8.008], [9.182, 0.542, 6.359], [6.365, 5.954, 10.845], [8.869, 2.06, 9.553], [9.522, 5.233, 7.769], [6.02, 4.996, 12.126], [2.28, 2.915, 10.588], [10.381, 8.952, 9.105], [7.81, 1.194, 6.856], [5.103, 0.162, 6.892], [3.623, 8.076, 7.438], [0.026, 1.843, 9.621], [9.155, 9.471, 10.058], [5.194, 0.178, 8.5], [0.514, 9.245, 5.835], [6.644, 5.122, 7.443], [0.252, 3.848, 5.943], [9.777, 5.136, 6.182], [2.766, 2.511, 12.071], [9.754, 3.184, 12.603], [8.309, 4.967, 5.46], [2.102, 2.368, 17.765], [5.544, 8.775, 21.594], [5.545, 6.056, 21.41], [2.047, 7.311, 22.992], [2.046, 6.057, 21.41], [7.304, 2.163, 19.295], [8.993, 6.297, 19.342], [5.542, 2.055, 22.983], [6.835, 6.501, 14.887], [3.792, 0.762, 23.348], [3.416, 10.167, 19.549], [7.293, 9.893, 21.88], [0.294, 4.648, 21.898], [2.041, 3.53, 21.601], [3.419, 8.945, 17.913], [7.29, 3.203, 23.418], [9.041, 2.055, 22.986], [9.043, 3.534, 21.605], [7.503, 1.371, 15.417], [9.912, 4.059, 14.483], [0.263, 2.286, 19.635], [7.293, 8.457, 23.414], [2.037, 0.807, 21.397], [9.048, 6.062, 21.416], [9.04, 0.808, 21.397], [2.046, 8.777, 21.594], [0.302, 4.959, 19.722], [0.291, 3.202, 23.419], [5.542, 0.804, 21.396], [3.89, 2.184, 19.588], [3.793, 4.645, 21.89], [0.362, 3.72, 17.937], [2.144, 4.97, 17.886], [5.744, 6.213, 19.339], [3.795, 8.459, 23.413], [3.747, 3.586, 18.083], [6.334, 3.072, 15.847], [5.104, 6.483, 15.696], [7.274, 10.174, 19.728], [4.058, 4.837, 19.672], [5.544, 7.309, 22.993], [6.355, 6.777, 17.43], [3.932, 7.299, 19.0], [4.994, 4.633, 16.646], [7.29, 0.761, 23.353], [3.797, 6.014, 23.365], [10.352, 5.79, 10.206], [1.657, 8.029, 18.18], [1.313, 7.723, 14.892], [3.794, 9.894, 21.876], [2.232, 9.864, 16.511], [5.344, 2.266, 17.446], [7.295, 6.014, 23.37], [5.402, 9.902, 17.869], [9.045, 8.78, 21.602], [0.434, 10.142, 19.604], [8.992, 1.174, 19.288], [5.544, 3.53, 21.598], [0.302, 6.015, 23.373], [2.04, 2.055, 22.985], [7.293, 4.994, 19.758], [5.644, 1.107, 19.202], [7.35, 8.894, 18.039], [5.101, 0.337, 15.232], [0.295, 9.896, 21.878], [0.289, 0.761, 23.353], [9.047, 7.312, 22.998], [1.945, 6.354, 19.313], [7.293, 4.648, 21.895], [9.248, 5.099, 17.689], [3.791, 3.203, 23.414], [0.298, 8.458, 23.412], [0.554, 3.89, 15.96], [8.866, 7.589, 17.532], [9.347, 0.774, 16.07], [1.977, 1.188, 19.416], [9.605, 6.193, 14.714], [5.371, 9.51, 16.245], [4.37, 8.285, 16.161], [10.325, 9.75, 15.342], [10.091, 1.865, 14.577], [9.556, 2.157, 17.461], [6.924, 9.319, 15.973], [0.553, 8.695, 19.045], [9.808, 0.294, 12.395], [8.233, 6.167, 16.25], [8.036, 4.129, 15.515], [8.788, 10.301, 17.741], [2.311, 5.297, 12.612], [7.278, 7.564, 19.644], [3.956, 10.479, 13.676], [6.662, 10.628, 15.257]]}, "run_times": ["melt and quench of 2 cells with the learned potential PET-MAD, 64 runs (164 atoms): 2,167 to 7,486 s each on 4 vCPUs (AMD EPYC, Intel Xeon).", "r²SCAN relaxation, 128 runs (164 atoms): 135 to 988 s each on 16 vCPUs (AMD EPYC, Intel Xeon).", "HSE06 single point, 4 runs (164 atoms): 730 to 1,393 s each on 16 vCPUs (AMD EPYC, Intel Xeon)."]}